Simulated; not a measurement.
{"formula": "CdZnO2", "space_group": "P-4m2", "property": "Seebeck coefficient against doping and temperature", "of": {"carriers": "electrons"}, "method": {"name": "Boltzmann equation at a constant relaxation time, on HSE06's bands with spin–orbit coupling, as our own script fitted them to its levels and r²SCAN's", "program": "The DFT code and BoltzTraP2 26.3.1", "known_error": "In our tests on 16 doped crystals with gaps under 1 eV in r²SCAN, it missed 66 measured coefficients by 20 μV/K in the median, and nine in ten by under 70."}, "notes": ["BoltzTraP2 interpolated the bands from 183 k-points that symmetry leaves distinct, and misses further points near the edges by about 1 meV.", "Each mass is that of one parabolic band with as many electrons and the same conductivity or Seebeck coefficient.", "The values without an axis are for grains of all orientations side by side.", "While one sign of carrier conducts, the coefficient depends on how the relaxation time changes with energy, and not on its length. The second set of values has scattering in proportion to the density of states, which in doped crystals missed measurements by more, nearly always falling short, and sometimes had the wrong sign.", "The highest power factor is sought among the dopings of 10¹⁷ to 10²¹ per cm³ that give the coefficient the carriers' own sign, and leave the Fermi level within 0.5 eV of the gap.", "Doping only moves the Fermi level in the static crystal's bands, which is crude at 10²¹ per cm³. Phonon drag and polarons are left out, and whether the crystal can be so doped or so heated isn't calculated.", "The remaining notes are on the crystal's structure and ground state.", "The gap of an oxide of Zn, Cd, In or tetravalent Sn in r²SCAN is often half the real one."], "caution": "Some of these results are doubtful; see the notes after them.", "structure": {"cell": {"a": 3.363, "c": 4.9}, "sites": [["Cd", "1a", 0, 0, 0], ["Zn", "1c", 0.5, 0.5, 0.5], ["O", "2g", 0, 0.5, 0.2851]], "relaxed_in": "r²SCAN", "starting_structure": "a calculated one from the Alexandria database"}, "values": {"net_doping_per_cm3": [1e+18, 1e+19, 1e+20, 1e+21], "seebeck_coefficient_microvolt_per_K": {"300 K": [-285, -116, -31, null], "600 K": [-377, -190, -62, null], "900 K": [-433, -241, -91, null]}, "seebeck_coefficient_with_scattering_by_density_of_states_microvolt_per_K": {"300 K": [-235, -78, -13, null], "600 K": [-322, -141, -29, null], "900 K": [-375, -186, -46, null]}, "seebeck_coefficient_by_axis_microvolt_per_K": {"a": {"300 K": [-285, -115, -31, null], "600 K": [-377, -190, -62, null], "900 K": [-433, -241, -90, null]}, "c": {"300 K": [-286, -116, -32, null], "600 K": [-377, -191, -63, null], "900 K": [-434, -242, -92, null]}}, "conductivity_over_relaxation_time_1e18_per_ohm_m_s": {"300 K": [0.14, 1.3, 11, null], "600 K": [0.13, 1.2, 10, null], "900 K": [0.12, 1.2, 10, null]}, "conductivity_over_relaxation_time_by_axis_1e18_per_ohm_m_s": {"a": {"300 K": [0.14, 1.3, 11, null], "600 K": [0.13, 1.3, 10, null], "900 K": [0.12, 1.2, 10, null]}, "c": {"300 K": [0.14, 1.3, 11, null], "600 K": [0.13, 1.2, 10, null], "900 K": [0.12, 1.2, 10, null]}}, "undoped_seebeck_coefficient_microvolt_per_K": {"900 K": -603}, "undoped_seebeck_coefficient_with_scattering_by_density_of_states_microvolt_per_K": {"900 K": -786}, "undoped_seebeck_coefficient_by_axis_microvolt_per_K": {"a": {"900 K": -613}, "c": {"900 K": -584}}, "undoped_conductivity_over_relaxation_time_1e18_per_ohm_m_s": {"900 K": 0.0011}, "undoped_conductivity_over_relaxation_time_by_axis_1e18_per_ohm_m_s": {"a": {"900 K": 0.0011}, "c": {"900 K": 0.0011}}, "undoped_carriers_of_each_sign_per_cm3": {"900 K": 8000000000000000.0}, "fermi_level_above_the_conduction_band_bottom_eV": {"300 K": [-0.02, 0.08, 0.34, null], "600 K": [-0.09, 0.05, 0.33, null], "900 K": [-0.2, 0.0, 0.32, null]}, "conductivity_mass_in_electron_masses": {"300 K": [0.2, 0.21, 0.27, null], "600 K": [0.22, 0.23, 0.27, null], "900 K": [0.23, 0.24, 0.28, null]}, "seebeck_mass_in_electron_masses": {"300 K": [0.2, 0.2, 0.22, null], "600 K": [0.2, 0.2, 0.23, null], "900 K": [0.21, 0.21, 0.23, null]}, "highest_power_factor_over_relaxation_time_1e10_W_per_m_K2_s": {"300 K": 1.8, "600 K": 4.9, "900 K": 8.9}, "doping_at_that_power_factor_per_cm3": {"300 K": 8e+18, "600 K": 2e+19, "900 K": 5e+19}, "seebeck_coefficient_at_that_power_factor_microvolt_per_K": {"300 K": -132, "600 K": -132, "900 K": -132}, "gap_of_these_bands_eV": 1.44}, "ground_state": {"method": "r²SCAN", "program": "dft", "energy_above_hull_meV_per_atom": 74, "magnetic_order": "none"}, "notes_on_the_results": {"notes": ["The bands are r²SCAN's, corrected by a fit to HSE06's own levels at 68 k-points. Near the edges the fit misses a point that is left out of it by about 5 meV, on average.", "The bands have a gap of 1.44 eV, against a gap of 0.35 eV in r²SCAN with spin–orbit coupling.", "Within 0.3 eV of their bottom, the conduction bands have minima at Γ (one valley).", "The undoped values hang on the gap, and the coefficient above all on the assumption that electrons and holes have the same relaxation time. At 900 K they hold only for a perfect crystal, since a real one's defects can outnumber so few carriers. At 900 K the coefficient can be tens of μV/K off, since the sums count no state over 18 kT from the Fermi level. At 300 and 600 K the gap is too wide for the sums to give them.", "A null Seebeck coefficient at one doping is where the Fermi level would lie over 0.5 eV beyond the gap, which wasn't calculated.", "The remaining notes are on the crystal's structure and ground state.", "Another structure of this formula, one from Alexandria in space group Pna2_1, lies 33 meV per atom below the crystal."]}, "run_times": {"this_property": ["r²SCAN+SOC single point with band energies, 8 runs (4 atoms, 288 k-points): from 10 s (bands at 5 k-points) to 18 s (bands at 95 k-points) on 4 vCPUs (AMD EPYC), summing to 1.7 min.", "Gaussian-process model of a hybrid's correction to the bands, 3 runs: 1 to 2 s each on 4 vCPUs (AMD EPYC), summing to 4 s.", "HSE06+SOC single point with band energies, 2 runs (4 atoms, 108 k-points, light settings): 26 s (bands at 28 k-points) and 27 s (bands at 20 k-points) on 16 vCPUs (AMD EPYC).", "BoltzTraP2, band interpolation and Boltzmann transport (4 atoms, 10 bands, 183 irreducible k-points): 24 s on 4 vCPUs (AMD EPYC).", "BoltzTraP2, band interpolation and search for valleys (4 atoms, 10 bands, 183 irreducible k-points): 24 s on 4 vCPUs (AMD EPYC).", "Together these used 24 vCPU-minutes."]}}